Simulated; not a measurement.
{"formula": "Ca2RhPt3Sn4", "space_group": "P-4m2", "property": "optical response and colour of a metal", "method": {"name": "r²SCAN", "program": "our DFT code", "known_error": "In our tests on 21 metals, its reflectance near 633 nm missed the measured one by 4 percentage points in the median, but by 19 to 28 in copper, TiN and AuAl₂, and in an earlier test by 38 in VN."}, "notes": ["The spectrum is that of independent particles, without local fields or spin–orbit coupling. The free electrons' damping isn't calculated, but taken as 0.1 eV. The transitions between bands are smeared by 0.1 eV, and their lifetimes, which would smooth peaks and dips, are left out.", "A reflectance is a flat surface's at normal incidence, and the colour is that of its mirror reflection in daylight. They and ε are means over polarisations. The film is free-standing and has that mean ε, and the sunlight is AM1.5G. The sphere is far smaller than the wavelength, and a value for a range is a mean over photon energy.", "The lowest plasmon is taken as the first energy at which ε₁ rises through zero with an ε₂ under 2, or under 5 if that zero is sharp. The strongest peak of energy loss can lie far higher. Over 8 eV ε₁ often grazes zero, so the plasmon can be many eV wide, and another zero could have counted. Its energy hasn't been tested against measurement."], "values": {"unscreened_plasma_energy_of_free_electrons_eV": 4.06, "least_unscreened_plasma_energy_over_polarisations_eV": 2.13, "polarisation_of_plasmon_and_onset": "across c", "lowest_plasmon_eV": 13.1, "interband_onset_eV": null, "reflectance_percent": {"450 nm": 43, "550 nm": 61, "633 nm": 66, "650 nm": 66}, "permittivity_at_633_nm": {"ε1": -11, "ε2": 16}, "interband_ε2": {"0.5 eV": 57, "0.75 eV": 46, "1 eV": 41, "1.25 eV": 32, "1.5 eV": 24, "2 eV": 14, "3 eV": 7.3, "5 eV": 6.8}, "plasmonic_quality_−ε1/ε2_at_633_nm": 0.67, "colour_CIELAB": {"L*": 82, "a*": 0, "b*": 16, "C*": 16}, "sunlight_absorbed_by_an_opaque_piece_percent": 38, "daylight_through_a_10_nm_film_percent": 36, "width_of_hyperbolic_range_eV": 0.0, "absorption_of_a_small_sphere_in_water_um2_per_um3": {"400 to 700 nm": 27, "700 to 1350 nm": 5.0}, "mean_interband_ε2_from_800_to_2500_nm": 39}, "structure": {"cell": {"a": 4.416, "c": 11.196}, "sites": [["Ca", "2g", 0, 0.5, 0.2462], ["Rh", "1a", 0, 0, 0], ["Pt", "1b", 0.5, 0.5, 0], ["Pt", "2g", 0, 0.5, 0.637], ["Sn", "1c", 0.5, 0.5, 0.5], ["Sn", "1d", 0, 0, 0.5], ["Sn", "2g", 0, 0.5, 0.8701]], "relaxed_in": "r²SCAN", "starting_structure": "a calculated one from the Alexandria database"}, "ground_state": {"method": "r²SCAN", "program": "our DFT code", "energy_above_hull_meV_per_atom": 55, "magnetic_order": "none"}, "repeats": [{"of": "a metal's optical spectrum", "report": ["Where the record gives no value, any figure that this repeat has for it isn't a value either.", "Optical spectrum by independent particles, in VASP with r²SCAN, on the structure that r²SCAN relaxed in our DFT code, without local fields or spin–orbit coupling. It takes from our DFT code what the highest bands add to ε₁. The free electrons' damping isn't calculated, but taken as 0.1 eV. VASP smears the transitions by 0.25 eV, against 0.1 in our DFT code, so more of the lowest ones' absorption can show at 0.5 eV.", "The free electrons' plasma energy is 3.96 eV (4.6 across c and 2.0 along c). The plasmon is given for light polarised across c, where the crystal conducts best. That polarisation's ε₁ first rises through zero at 3.73 eV, but with an ε₂ of 6.7 that is too damped to count as a plasmon. The lowest zero that is sharp, or has little loss, is the plasmon at 13.11 eV.", "The transitions between bands give a mean ε₂ of 72 at 0.5 eV, 38 at 1 eV, 14 at 2 eV, 7.4 at 3 eV and 6.7 at 5 eV. For light polarised across c, their ε₂ is already over 1 at 0.3 eV, the lowest energy that is looked at, so no onset is given. A clear window, in which it stays under 1 just above the plasmon, is looked for only where the plasmon lies under 5 eV.", "At 633 nm (1.96 eV) the mean ε is −9.9 + 15i, so that −ε₁/ε₂ is 0.65, and a flat surface reflects 65%, as a mean over polarisations. By axis it reflects 62% across c and 71% along c, a contrast of 10 points by the unrounded values.", "It reflects 45% at 450 nm, 60% at 550 nm and 65% at 650 nm. In daylight that is a lightness L* of 82, with a* = −1 (red is positive and green negative) and b* = 14 (yellow is positive and blue negative), for a chroma of 14.", "An opaque piece absorbs 38% of sunlight (AM1.5G), and a free film 10 nm thick, with its ε averaged over directions, would pass 35% of daylight.", "A sphere of it in water, far smaller than the wavelength, has a cross-section for absorption, in μm² for each μm³, of 26 from 400 to 700 nm and 5.1 from 700 to 1350 nm, as means over photon energy. It has no strong, clear peak between 0.5 and 5 eV, but rises to 56 by 5 eV. The sphere's plasmon needs ε₁ near −3.5 and a small ε₂.", "From 800 to 2500 nm the transitions between bands give a mean ε₂ of 40. Within that range their ε₂ is 72 at 0.5 eV, 46 at 0.75 eV, 38 at 1 eV, 31 at 1.25 eV and 25 at 1.5 eV.", "From 4.78 eV to 6.41 eV, ε₁ is negative for one polarisation and positive for another, and that is the widest of several such stretches. But to count as hyperbolic it has to be larger in size than ε₂ in both, and no such range is 0.05 eV wide. Within that stretch it comes nearest at 5.44 eV, where ε is 1.4 + 6.1i across c and −2.1 + 6.5i along c.", "These values are from the mean of the spectra on several k-meshes, whose plasma energies are 3.9, 3.9 and 4.0 eV."]}], "notes_on_the_results": {"notes": ["The free electrons' plasma energy is 4.06 eV (4.7 across c and 2.1 along c). The plasmon is given for light polarised across c, where the crystal conducts best. That polarisation's ε₁ first rises through zero at 3.86 eV, but with an ε₂ of 6.4 that is too damped to count as a plasmon. The lowest zero that is sharp, or has little loss, is the plasmon at 13.10 eV.", "For light polarised across c, the ε₂ of the transitions between bands is already over 1 at 0.3 eV, the lowest energy that is looked at, so no onset is given. A clear window, in which it stays under 1 just above the plasmon, is looked for only where the plasmon lies under 5 eV.", "At 633 nm, depending on the polarisation, it reflects 63% across c and 71% along c, a contrast of 7 points by the unrounded values.", "The absorption of a small sphere of it in water has no strong, clear peak between 0.5 and 5 eV, but rises to 55 μm² per μm³ by 5 eV. The sphere's plasmon needs ε₁ near −3.5 and a small ε₂.", "From 4.88 eV to 6.49 eV, ε₁ is negative for one polarisation and positive for another, and that is the widest of several such stretches. But to count as hyperbolic it has to be larger in size than ε₂ in both, and no such range is 0.05 eV wide. Within that stretch it comes nearest at 5.36 eV, where ε is 1.5 + 6.0i across c and −2.3 + 6.6i along c."]}, "run_times": {"this_property": ["Our DFT code, r²SCAN single point with independent-particle optics (10 atoms, 294 k-points, 147-point k-mesh for the optics, 169 bands, k·p interpolation between the k-points): 1.7 min on 4 vCPUs (AMD EPYC)."]}}